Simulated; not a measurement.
{"formula": "Tl3Ca2SbO6", "space_group": "C2/m", "property": "effective masses", "method": {"name": "r²SCAN without spin–orbit coupling or phonons, as the bare bands' conductivity masses, averaged over each edge's carriers at 300 K", "program": "The DFT code and BoltzTraP2 26.3.1", "known_error": "In our tests against HSE06 with spin–orbit coupling, r²SCAN's mean masses were 8% off for the electrons of 12 semiconductors and 13% off for the holes of nine, which were mostly too light."}, "notes": ["A carrier's mass is the harmonic mean over directions.", "The distance to the next band is the least at one k-point, among the states within 0.1 eV of the edge.", "Spin–orbit coupling on its heavy atoms can change the masses markedly.", "Coordinates of k are in the reciprocal axes of the conventional cell.", "The remaining notes are on the crystal's structure and ground state.", "The gap in r²SCAN is typically 20 to 30% too narrow, by our tests.", "With spin–orbit coupling a gap in r²SCAN is usually too narrow, so it needn't be nearer the real one than the gap without."], "structure": {"cell": {"a": 5.921, "b": 10.241, "c": 6.625, "beta": 106.06}, "sites": [["Tl", "2a", 0, 0, 0], ["Tl", "4g", 0, 0.3327, 0], ["Ca", "4h", 0, 0.1674, 0.5], ["Sb", "2d", 0, 0.5, 0.5], ["O", "4i", 0.2743, 0, 0.6873], ["O", "8j", 0.2001, 0.3577, 0.6666]], "relaxed_in": "r²SCAN", "starting_structure": "a calculated one from the Alexandria database"}, "values": {"electron_mass_mₑ": 0.34, "electron_masses_by_direction_mₑ": {"at 15° from a": 0.2, "at 15° from the normal to the ab plane": 0.46, "along b": 0.6}, "electron_density_of_states_mass_mₑ": 0.37, "effective_density_of_conduction_states_at_300_K_per_cm3": 5.7e+18, "conduction_bottom_at": "zone-boundary point k = (0, 1, 0)", "distance_to_the_next_conduction_band_eV": 2.66, "hole_mass_mₑ": 1.1, "hole_masses_by_direction_mₑ": {"at 4° from c": 0.5, "at 4° from the normal to the bc plane": 1.6, "along b": 4.0}, "hole_density_of_states_mass_mₑ": 2.4, "effective_density_of_valence_states_at_300_K_per_cm3": 9.5e+19, "valence_top_at": "near k = (0, 0.48, 0.5)", "distance_to_the_next_valence_band_eV": 0.1}, "ground_state": {"method": "r²SCAN", "program": "dft", "energy_above_hull_meV_per_atom": 55, "magnetic_order": "none"}, "run_times": {"this_property": ["r²SCAN single point with band energies, 5 runs (12 atoms, 48 k-points): from 5 s (bands at 88 k-points) to 18 s (bands at 320 k-points) on 16 vCPUs, summing to 52 s.", "r²SCAN single point with band energies (12 atoms, 48 k-points, bands at 1 k-point): 8 s on 4 vCPUs (Intel Xeon).", "BoltzTraP2, band interpolation and Boltzmann transport (12 atoms, 4 bands, 608 irreducible k-points): 10 s on 4 vCPUs (AMD EPYC).", "Together these used 15 vCPU-minutes."]}}